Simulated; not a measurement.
{"step": "N• + H₂ → N–H + H", "site": "a dangling bond on N, backed by two Si and one Ga", "place": "1.4 Å into the amorphous Si₃N₄ from interface 1, the Ga face, (0001), of GaN under Si₃N₄", "stack": "Si₃N₄ on the polar faces of GaN", "series": ["the step X• + H₂ → X–H + H (X is the site's own atom), at the dangling bonds in a stack of Si₃N₄ on the polar faces of GaN", "X• + H₂ → X–H + H (X is the site's own atom), at the dangling bond that H158 leaves in a stack of Si₃N₄ on the polar faces of Al₀.₂₅Ga₀.₇₅N, and in stacks of the same bonding, by the channel's share of Al"], "model": "The clean cell has 292 atoms and is 11.5 × 11.5 Å in the plane. It repeats 12 Å of GaN and 11 Å of amorphous Si₃N₄, with no vacuum. In the plane the GaN has r²SCAN's lattice constant (a = 3.184 Å). The film is one small network of about 3.0 g/cm³, which stands in for the glass. 10% of its atoms are H, which its band edges and permittivity leave out. Interface 1 has 13 Ga–N bonds to the film. Interface 2 has seven N–Si bonds to the film, with three threefold N atoms left unbonded to it. Both faces' bonding was chosen by counting electrons, to fill every bond and to offset the crystal's polarisation. In r²SCAN the highest filled level, which lies mostly on N in the film, is 0.4 eV over the channel's valence edge. The cell has one twofold N atom, five fourfold N atoms and one fivefold Si atom. The cell is one of 48 networks that were annealed by switching bonds under a model of springs, with 21 H atoms on chosen sorts of site. The learned potential PET-MAD relaxed the lowest, and r²SCAN chose among eight for a low energy, a clean gap, a small field in the channel and a usual density. The cell was aged until 47 anneals and pushes with PET-MAD proposed nothing that r²SCAN put 0.01 eV lower. r²SCAN then relaxed its atoms and its period. A real interface has many local structures, and this is only one.", "method": "Plane-wave PAW DFT in our DFT code, with waves that fade out about a cutoff of 510 eV and end at 561, the one k-point (¼, ¼, ¼) and 0.01 eV of Gaussian smearing. A model of springs sketched routes for this step, with its possible partners and the sides from which they meet. PET-MAD and another learned potential followed those, and proposed 3 routes. The meta-GGA r²SCAN took a single point at each one's top, and relaxed the ends of each, with all atoms free in a fixed lattice. It ran a climbing-image nudged elastic band of five inner images on 2 of them, and the one with about the lowest top is given, with a preference for the named bonds and for low ends. The screened hybrid HSE06 then relaxed that route's ends and band again. The values in the double range-separated hybrid HISS and the long-range corrected hybrid LC-ωPBE are single points on HSE06's structures. The values in r²SCAN+rVV10 and the GGA RPBE are single points on r²SCAN's structures. The periodic images of each stage's fitted dipole are removed by this study's own model of layered dielectrics. Every functional's start, top and end were solved with a search for lower electronic states. This is one step at one site of one model, and another mechanism can be lower. The energies have no vibrations, tunnelling or temperature.", "known_errors": "Against 10 measured activation energies of H₂'s reaction with dangling bonds and of the H's loss, with zero-point terms, HSE06 was 0.35 eV off on average (16% of their size). That missed our marks, but beat predicting no change between like cases. The others' mean misses were: HISS 0.36 eV (17%), r²SCAN 0.39 eV (18%). At the Si and Ge of a channel, its barriers counted from H₂ in the gas were on average 0.33 eV too low (21%), and its energies to free an H atom 0.48 eV too high (18%). Some of the measured barriers count from H₂ dissolved in the oxide, which could move that first error by 0.1 eV (6%) either way. Those are all in Si, SiGe, SiC or SiO₂, and no other material's, passivant's or step's energy was checked. In 162 cases drawn at random, a wider search from another seed found a top over 0.1 eV lower in r²SCAN for 11, by up to 1.05 eV (65% of its barrier). In 124 cases, VASP's r²SCAN barrier on the same structures differed by 0.01 eV on average (0.9%). A site alone was relaxed once from the clean stack's structure, with no search for lower forms. ", "conventions": "The reaction energy is the end's less the start's. Each is this route's own local minimum, with the reactants or the products side by side, and their lowest form can lie well under it. Atoms keep their numbers in the clean stack, but for added ones and the site's own H, which follow those, and z runs across the layers. Each near atom is given in one periodic image, so a bond may cross the cell's edge. An IAO charge is an atom's charge in our DFT code's intrinsic atomic orbitals.", "bonds_in_HSE06": {"broken": ["H293–H294"], "formed": ["N157–H293"]}, "reverse_barrier_eV": {"HSE06": 0.54, "HISS": 0.68, "LC-ωPBE": 0.81, "r²SCAN": 0.38, "r²SCAN+rVV10": 0.41, "RPBE": 0.28}, "agreement_of_the_functionals": {"spread_of_the_barrier": "0.15 eV, or 27% of HSE06's barrier", "all_give_the_reaction_energy_one_sign": false}, "paths": {"HSE06": {"distance_along_it_angstrom": [0.0, 1.08, 2.21, 3.19, 3.94, 5.09, 6.09], "uncorrected_energy_eV": [0.0, 0.1, 0.38, 0.56, 0.18, 0.05, 0.02], "lengths_angstrom": {"N157–H293": [3.42, 2.72, 2.35, 1.72, 1.04, 1.03, 1.03], "H293–H294": [0.74, 0.74, 0.74, 0.8, 1.59, 2.28, 2.43]}}, "r²SCAN": {"distance_along_it_angstrom": [0.0, 1.21, 2.43, 3.48, 4.37, 5.5, 6.34], "uncorrected_energy_eV": [0.0, 0.12, 0.44, 0.56, 0.3, 0.21, 0.18], "lengths_angstrom": {"N157–H293": [3.37, 2.66, 2.13, 1.37, 1.03, 1.03, 1.03], "H293–H294": [0.74, 0.74, 0.74, 0.96, 1.77, 2.43, 2.36]}}}, "hydrogen's_vibrations_in_r²SCAN": {"moving_atoms_with_all_others_held": ["H293", "H294"], "harmonic_modes_per_cm": {"start": [272, 313, 384, 556, 747, 4420], "top": ["386i", 455, 727, 1190, 1326, 1603], "end": [216, 282, 503, 923, 1125, 3233]}, "zero_point_energy_to_add_eV": {"barrier": {"H": -0.086, "D": -0.061}, "reverse_barrier": {"H": -0.061, "D": -0.043}, "reaction_energy": {"H": -0.025, "D": -0.018}}}, "electrons_in_HSE06": {"gap of GaN, eV": 3.21, "start": {"iao_charges": {"H293": 0.0, "H294": -0.01, "N157": -1.0}, "hirshfeld_spins": {"N261": 0.65}, "localised orbitals over the valence edge of GaN": [{"eV": 1.81, "spin": "down", "filling": 0.0, "largest_shares": {"N261": 0.61}}]}, "top": {"iao_charges": {"H293": 0.01, "H294": 0.07, "N157": -0.75}, "hirshfeld_spins": {"N157": 0.52, "N243": 0.12, "H294": 0.09}, "localised orbitals over the valence edge of GaN": [{"eV": 2.05, "spin": "down", "filling": 0.0, "largest_shares": {"N157": 0.44, "N243": 0.11, "H294": 0.1, "H293": 0.08}}]}, "end": {"iao_charges": {"H293": 0.31, "H294": -0.02, "N157": -0.85}, "hirshfeld_spins": {"H294": 0.67}, "localised orbitals over the valence edge of GaN": [{"eV": 4.46, "spin": "down", "filling": 0.0, "largest_shares": {"H294": 0.34}}]}}, "ends_in_HSE06": {"start": [{"atom": "H293", "bonds_angstrom": {"H294": 0.741}}, {"atom": "H294", "bonds_angstrom": {"H293": 0.741}}, {"atom": "N157", "bonds_angstrom": {"Si214": 1.754, "Si201": 1.77, "Ga140": 1.999}, "bond_angles_degrees": [107.4, 115.7, 135.0]}], "end": [{"atom": "H293", "bonds_angstrom": {"N157": 1.026}}, {"atom": "H294", "bonds_angstrom": {}}, {"atom": "N157", "bonds_angstrom": {"H293": 1.026, "Si214": 1.893, "Si201": 1.929, "Ga140": 2.101}, "bond_angles_degrees": [97.6, 99.7, 104.2, 104.7, 114.1, 131.2]}]}, "near_atoms_in_HSE06_angstrom": {"start": {"H294": [-0.2, -0.13, 2.12], "H293": [0.34, -0.63, 2.07], "N243": [1.09, 1.12, -0.85], "Si208": [2.16, -0.09, -0.43], "N157": [-1.54, -1.57, -0.62], "Si214": [-2.31, -0.08, -0.09], "N169": [2.29, -0.29, 1.23], "N290": [-2.02, 1.42, -0.86], "N266": [2.01, -1.71, -0.94], "H170": [2.1, 0.48, 1.85], "N236": [-2.32, 0.19, 1.63], "Ga140": [-1.33, -1.46, -2.6], "N278": [0.32, -3.25, 0.85], "Si231": [1.88, -2.92, 0.23], "Si201": [-1.29, -3.17, 0.1], "H166": [-0.22, 1.47, 3.41], "H178": [-0.63, -2.58, 2.62], "Si191": [-2.5, -1.3, 2.52], "N261": [-4.02, -0.37, -0.66], "N177": [-1.37, -2.3, 3.26], "N281": [-3.69, -1.86, 1.36], "Si165": [0.92, 1.36, 4.33], "N272": [-0.87, -4.54, -0.92], "H160": [-3.52, -3.67, -1.06], "N257": [1.35, -0.21, 4.86]}, "top, those over 0.1 Å from the start": {"H294": [0.0, 0.0, 0.0], "H293": [-0.32, -0.73, 0.07], "Si214": [-2.48, -0.04, -0.11], "Si201": [-1.39, -3.29, 0.12], "H160": [-3.37, -3.6, -1.04]}, "end, those over 0.1 Å from the start": {"H294": [0.04, -0.55, 1.88], "H293": [-0.47, -1.27, -0.38], "N157": [-1.44, -1.52, -0.61], "Si214": [-2.47, -0.01, -0.13], "Ga140": [-1.35, -1.43, -2.71], "Si201": [-1.41, -3.31, 0.1], "N272": [-0.91, -4.64, -0.93], "H160": [-3.27, -3.54, -1.04]}}, "other_routes_in_r²SCAN": ["It came to the given one's energies again."], "run_times": ["r²SCAN relaxation in our DFT code (292 atoms): 60 s on 16 vCPUs (AMD EPYC).", "r²SCAN single point with a search for lower states in our DFT code, 5 runs (291 to 293 atoms): 124 to 506 s each on 16 vCPUs (AMD EPYC).", "sketches of the reaction's routes from a model of springs: 3 s on 2 vCPUs (AMD EPYC).", "searches for saddles and their ends with a learned potential, and not DFT (293 atoms): 75 s on one shared H100.", "r²SCAN single point in our DFT code, 3 runs (293 atoms): 126 to 208 s each on 16 vCPUs (Intel Xeon).", "r²SCAN relaxation of a reaction's end in our DFT code, 7 runs (291 to 293 atoms): 161 to 396 s each on 16 vCPUs (AMD EPYC).", "search of the reaction's routes with the learned potential PET-MAD (293 atoms): 1,359 s on 16 vCPUs (Intel Xeon).", "r²SCAN elastic band in our DFT code, 2 runs (293 atoms): 1,790 to 2,759 s each on 32 vCPUs (AMD EPYC).", "HSE06 relaxation in our DFT code (292 atoms): 520 s on 16 vCPUs (AMD EPYC).", "HSE06 single point with a search for lower states in our DFT code, 3 runs (292 to 293 atoms): 599 to 2,167 s each on 32 vCPUs (AMD EPYC, Intel Xeon).", "HSE06 relaxation of a reaction's end in our DFT code, 2 runs (293 atoms): 25 to 28 s each on one H100.", "HSE06 elastic band in our DFT code (293 atoms): 344 s on one H100.", "HSE06 single point with a search for lower states in our DFT code, 2 runs (291 to 293 atoms): 42 to 55 s each on one H100.", "HSE06 relaxation of a reaction's end in our DFT code (291 atoms): 2,036 s on 32 vCPUs (AMD EPYC 9755).", "HISS single point with a search for lower states in our DFT code, 3 runs (291 to 293 atoms): 56 to 71 s each on one H100.", "HISS single point with a search for lower states in our DFT code, 2 runs (292 to 293 atoms): 620 to 1,550 s each on 32 vCPUs (AMD EPYC, Intel Xeon).", "RPBE single point with a search for lower states in our DFT code, 5 runs (291 to 293 atoms): 113 to 1,250 s each on 16 vCPUs (AMD EPYC, Intel Xeon).", "r²SCAN+rVV10 single point with a search for lower states in our DFT code, 5 runs (291 to 293 atoms): 159 to 995 s each on 16 vCPUs (AMD EPYC, Intel Xeon).", "LC-ωPBE single point with a search for lower states in our DFT code (293 atoms): 5,238 s on 32 vCPUs (AMD EPYC 9755).", "LC-ωPBE single point with a search for lower states in our DFT code (292 atoms): 79 s on one H200.", "LC-ωPBE single point with a search for lower states in our DFT code, 3 runs (291 to 293 atoms): 77 to 127 s each on one H100.", "r²SCAN displacements of hydrogen in our DFT code, 3 runs (293 atoms): 665 to 4,223 s each on 16 vCPUs (AMD EPYC, Intel Xeon)."]}